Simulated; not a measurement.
{"material": "amorphous SiO₂/largely crystalline HfO₂ with an oxide layer of 50% Sc and 50% Te", "family": "dipole layers between amorphous silica and largely crystalline hafnia", "design": {"dopant": "Sc", "codopant": "Te", "share": 50}, "added_cations_1e14_per_cm2": {"Sc": 3.63, "Te": 3.63}, "method": "Learned potentials made this structure. NEP89 quenched the two films, and PET-MAD relaxed them, and then, with every mass set to 25 u, melted the middle of the stack at 5000 K, held it at 3200 K for 4.5 ps, cooled it to 1400 K in 9 ps and then to 100 K, and relaxed it. r²SCAN at 500 eV (PAW, Γ point, dipole correction) then relaxed it for up to 12 steps, towards 0.12 eV/Å. Atoms tagged 0 stayed where the potentials put them, and those tagged 2 moved as one body. The undoped stacks' and crystalline oxides' values were calculated beforehand in the DFT code, with the same PAW files. A threshold shift is the vacuum step of a blank, which is the same stack with a layer of HfO₂, less this stack's.", "check_against_measurements": "This method missed its check: for six elements, differences between mean shifts were 0.32 V off, where 0.25 was allowed and predicting no change gives 0.44. That supports a large change's direction, and not its size. The other quantities are unchecked. Measured with Sc alone, in other stacks: −0.05 V for a whole film of its oxide, with fixed charge taken out (Adachi et al., ECS Transactions 11(4), 157, 2007). No measured shift was compared for Te.", "limits": "There is no silicon channel, gate metal or fixed charge, and the layer was put at the interface by hand. The potentials have no explicit long-range electrostatics. PET-MAD's energies favour large dipoles more than r²SCAN's do, so it probably exaggerates differences between layers. The slab's free faces can set its gap. The melt's height is fixed by an assumed volume for each oxide, which the added thickness mostly repeats.", "note": "This is one small glass. Its step scatters from glass to glass by 0.6 to 1.2 V, depending on the layer, so only the mean of many is a prediction. A state's shares are as the DFT code divides it among the atoms, and another division would give other shares.", "zero_of_the_shifts": "The blank only adds HfO₂ to HfO₂, which should shift nothing, yet its vacuum step lies 0.26 ± 0.05 V from that of the stack with no layer, for an unknown cause. So the zero of these shifts is unsure by about that much, and those from the blank were mostly more negative than the measured ones.", "threshold_shift_of_all_cells_V": {"mean": -0.511, "standard_error": 0.065, "cells": 126, "mean_from_the_stack_with_no_layer": -0.248}, "r2SCAN": {"vacuum_step_hafnia_less_silica_eV": -1.265, "slab_gap_eV": 3.671, "highest_filled_state_shares": {"O": 0.71, "Si": 0.0, "Hf": 0.02, "Sc": 0.01, "Te": 0.25}, "lowest_empty_state_shares": {"O": 0.42, "Si": 0.0, "Hf": 0.07, "Sc": 0.05, "Te": 0.46}, "threshold_shift_V": 0.497, "largest_force_left_eV_per_angstrom": 0.082, "dopants": {"Sc": {"effective_coordination_number": 5.49, "oxygen_bond_angstrom": 2.106, "share_of_its_oxygens_on_Si": 0.14, "share_of_its_oxygens_on_Hf": 0.86}, "Te": {"effective_coordination_number": 3.12, "oxygen_bond_angstrom": 1.915, "share_of_its_oxygens_on_Si": 0.08, "share_of_its_oxygens_on_Hf": 0.75}}, "Si_O_Si_bridges": 45, "oxygens_on_one_Si": 6, "O_O_bonds": 0}, "structure_from_the_learned_potentials": {"cell_angstrom": [10.5, 10.5, 30.0], "elements": "O Si Si O O Si Si O O Si O O O O O O Si Si O O O O O Si O O O O O Si O O Si Si Si O O O O O Si O Si O O Si O Si O O O O O O Si Si Si O Si O Si O O O O O Si Si Si O O O O O Hf O O O O O Hf O Hf O Hf O O O O Hf O O O O O Hf O Hf Hf O Hf O O Hf Hf O O O O Hf O O Hf O O Hf Hf O Hf Hf O Hf Hf O O O Hf O O O O Hf O Hf O O Hf Hf O O O O O O O Sc Te O Sc O O O O O Te O O O O Te Sc O O O Te Sc", "tags": "1000100101101101111100110000111110100111001011001001100111001011001001112222122121212212112222211222212112121122122112121111112121122112221111111111111111111111111111", "positions_angstrom": [[0.908, 3.722, 10.906], [0.858, 0.258, 6.858], [0.683, 7.931, 6.51], [0.767, 7.976, 8.14], [7.808, 5.588, 15.125], [5.648, 7.048, 6.765], [1.409, 3.101, 6.923], [5.983, 1.162, 17.146], [6.904, 7.275, 5.712], [3.532, 0.804, 11.706], [0.435, 9.32, 12.488], [8.52, 2.298, 8.386], [4.84, 1.602, 12.271], [8.467, 10.049, 11.754], [2.857, 6.079, 8.23], [2.571, 0.312, 12.949], [1.016, 7.689, 15.64], [6.382, 1.126, 12.02], [6.201, 9.984, 12.257], [1.978, 8.676, 10.246], [10.346, 3.455, 6.665], [1.143, 9.414, 5.976], [1.3, 5.041, 13.166], [10.018, 10.28, 11.589], [4.306, 6.373, 6.109], [8.108, 4.556, 7.164], [7.948, 8.412, 7.797], [8.141, 2.042, 5.912], [7.746, 7.683, 11.492], [7.736, 2.671, 9.809], [9.77, 5.837, 11.666], [1.646, 6.144, 10.682], [3.328, 8.448, 11.052], [8.178, 8.204, 6.176], [7.227, 9.177, 11.276], [1.36, 10.481, 8.381], [1.685, 6.778, 5.982], [2.728, 1.787, 10.697], [6.566, 9.292, 9.814], [1.475, 9.004, 14.752], [8.206, 0.493, 6.466], [6.148, 6.028, 7.913], [9.028, 2.445, 12.509], [6.993, 0.261, 7.561], [2.419, 7.003, 16.001], [1.867, 9.362, 13.221], [1.627, 2.932, 8.51], [8.802, 3.104, 6.989], [10.16, 9.771, 10.055], [5.395, 8.51, 7.494], [6.852, 3.969, 9.415], [8.708, 3.135, 11.036], [4.015, 7.091, 10.437], [9.749, 0.4, 6.98], [2.838, 5.842, 6.636], [2.159, 3.159, 10.039], [8.252, 6.142, 11.242], [5.17, 6.396, 14.681], [6.639, 9.308, 8.229], [1.596, 1.596, 6.29], [0.773, 5.177, 11.672], [2.412, 4.269, 6.35], [3.996, 9.934, 10.921], [6.79, 1.503, 10.452], [9.667, 7.594, 5.987], [8.064, 9.692, 5.471], [3.005, 5.902, 9.835], [0.899, 9.18, 9.231], [7.376, 5.182, 8.481], [8.209, 6.0, 9.615], [7.23, 5.456, 12.381], [3.347, 4.314, 10.048], [4.656, 6.533, 22.718], [4.326, 8.283, 24.528], [3.177, 10.033, 24.102], [7.135, 4.783, 24.482], [8.762, 6.712, 18.527], [9.579, 8.286, 24.526], [7.177, 10.036, 22.523], [8.104, 0.554, 15.94], [0.514, 1.283, 22.996], [10.484, 6.642, 14.944], [5.77, 4.782, 23.004], [7.699, 8.147, 16.079], [3.18, 3.033, 24.1], [1.882, 4.788, 24.478], [3.294, 4.71, 20.335], [7.183, 6.527, 22.521], [6.114, 4.814, 20.905], [7.474, 10.014, 20.454], [4.653, 3.033, 22.709], [4.652, 10.036, 22.718], [9.905, 6.537, 22.713], [1.881, 1.283, 24.468], [9.578, 4.788, 24.529], [4.834, 8.252, 19.22], [0.553, 3.033, 19.029], [8.433, 6.534, 24.106], [5.768, 1.285, 23.007], [9.576, 1.279, 24.524], [8.432, 3.034, 24.111], [0.763, 9.945, 19.015], [1.928, 3.037, 22.516], [7.337, 3.002, 20.407], [4.26, 6.726, 16.508], [7.184, 3.034, 22.524], [3.294, 1.394, 20.527], [9.904, 3.037, 22.72], [1.944, 3.762, 15.894], [2.209, 10.118, 20.467], [9.898, 10.033, 22.708], [7.137, 8.283, 24.474], [10.12, 1.238, 18.988], [1.928, 10.03, 22.515], [1.932, 6.533, 22.516], [7.073, 9.674, 17.114], [7.474, 6.453, 20.366], [4.322, 1.288, 24.528], [10.106, 8.22, 19.157], [3.18, 6.532, 24.104], [8.537, 4.643, 20.124], [2.057, 3.074, 20.392], [2.188, 6.507, 20.376], [0.747, 1.155, 17.187], [8.508, 2.35, 18.108], [6.065, 9.955, 18.984], [0.519, 4.787, 23.001], [0.837, 4.82, 20.888], [1.885, 8.285, 24.473], [3.222, 1.025, 16.039], [8.622, 9.832, 18.522], [8.432, 10.033, 24.104], [7.134, 1.288, 24.483], [9.016, 6.619, 16.468], [9.856, 4.826, 16.84], [4.325, 4.779, 24.523], [0.518, 8.287, 22.998], [5.766, 8.284, 23.004], [4.562, 4.838, 17.039], [6.065, 1.246, 20.864], [6.078, 8.269, 20.89], [6.075, 6.572, 18.956], [3.39, 2.751, 18.256], [0.803, 8.251, 20.874], [10.16, 1.303, 12.094], [4.87, 4.845, 19.108], [2.106, 10.377, 17.025], [3.378, 10.221, 18.611], [10.14, 4.851, 18.863], [5.963, 3.106, 18.982], [9.6, 3.32, 13.714], [0.809, 6.544, 18.954], [2.906, 8.254, 12.623], [8.612, 8.249, 20.585], [3.591, 3.047, 16.347], [0.762, 1.238, 20.827], [3.573, 6.729, 18.617], [3.32, 8.366, 20.575], [0.054, 8.115, 16.911], [7.463, 2.222, 16.526], [4.845, 1.351, 19.119], [7.525, 1.828, 12.944], [5.182, 8.442, 17.102], [8.587, 1.267, 20.429], [6.877, 6.688, 13.94], [0.359, 4.475, 14.798]]}, "structure_after_r2SCAN": {"cell_angstrom": [10.5, 10.5, 30.0], "elements": "O Si Si O O Si Si O O Si O O O O O O Si Si O O O O O Si O O O O O Si O O Si Si Si O O O O O Si O Si O O Si O Si O O O O O O Si Si Si O Si O Si O O O O O Si Si Si O O O O O Hf O O O O O Hf O Hf O Hf O O O O Hf O O O O O Hf O Hf Hf O Hf O O Hf Hf O O O O Hf O O Hf O O Hf Hf O Hf Hf O Hf Hf O O O Hf O O O O Hf O Hf O O Hf Hf O O O O O O O Sc Te O Sc O O O O O Te O O O O Te Sc O O O Te Sc", "tags": "1000100101101101111100110000111110100111001011001001100111001011001001112222122121212212112222211222212112121122122112121111112121122112221111111111111111111111111111", "positions_angstrom": [[0.852, 3.778, 10.812], [0.858, 0.258, 6.858], [0.683, 7.931, 6.51], [0.767, 7.976, 8.14], [7.89, 5.35, 15.164], [5.648, 7.048, 6.765], [1.409, 3.101, 6.923], [6.47, 0.952, 16.86], [6.904, 7.275, 5.712], [3.559, 0.835, 11.652], [0.549, 9.279, 12.432], [8.52, 2.298, 8.386], [4.876, 1.623, 12.216], [8.547, 9.613, 11.946], [2.857, 6.079, 8.23], [2.631, 0.318, 12.907], [1.226, 7.496, 15.451], [6.402, 1.109, 11.985], [6.229, 9.982, 12.231], [2.013, 8.726, 10.228], [10.346, 3.455, 6.665], [1.143, 9.414, 5.976], [1.429, 4.977, 13.036], [9.995, 10.122, 11.585], [4.306, 6.373, 6.109], [8.108, 4.556, 7.164], [7.948, 8.412, 7.797], [8.141, 2.042, 5.912], [7.408, 7.477, 11.404], [7.756, 2.678, 9.804], [9.798, 5.936, 11.674], [1.647, 6.203, 10.635], [3.396, 8.49, 10.966], [8.178, 8.204, 6.176], [7.2, 9.066, 11.295], [1.36, 10.481, 8.381], [1.685, 6.778, 5.982], [2.714, 1.835, 10.705], [6.619, 9.322, 9.814], [1.597, 8.891, 14.654], [8.206, 0.493, 6.466], [6.148, 6.028, 7.913], [9.058, 2.378, 12.459], [6.993, 0.261, 7.561], [2.637, 6.8, 15.748], [1.974, 9.344, 13.147], [1.627, 2.932, 8.51], [8.802, 3.104, 6.989], [10.105, 9.68, 10.031], [5.395, 8.51, 7.494], [6.852, 3.969, 9.415], [8.717, 3.15, 11.034], [4.051, 7.121, 10.358], [9.749, 0.4, 6.98], [2.838, 5.842, 6.636], [2.147, 3.196, 10.026], [8.257, 6.068, 11.204], [5.315, 6.116, 14.424], [6.639, 9.308, 8.229], [1.596, 1.596, 6.29], [0.782, 5.218, 11.606], [2.412, 4.269, 6.35], [4.042, 9.991, 10.828], [6.854, 1.473, 10.438], [9.667, 7.594, 5.987], [8.064, 9.692, 5.471], [3.018, 5.926, 9.824], [0.899, 9.18, 9.231], [7.376, 5.182, 8.481], [8.298, 5.94, 9.58], [7.372, 5.253, 12.372], [3.341, 4.34, 10.068], [5.249, 6.247, 22.447], [4.918, 7.997, 24.258], [3.77, 9.747, 23.832], [7.727, 4.497, 24.212], [9.233, 6.41, 18.363], [10.172, 8.0, 24.255], [7.77, 9.751, 22.252], [8.703, 0.507, 15.798], [1.106, 0.998, 22.726], [10.669, 6.461, 14.775], [6.363, 4.497, 22.734], [8.145, 7.99, 15.892], [3.773, 2.747, 23.83], [2.475, 4.503, 24.208], [3.837, 4.43, 20.074], [7.776, 6.241, 22.25], [6.656, 4.516, 20.626], [8.005, 9.745, 20.185], [5.246, 2.747, 22.439], [5.244, 9.75, 22.448], [10.497, 6.251, 22.442], [2.474, 0.998, 24.198], [10.171, 4.503, 24.258], [5.366, 7.96, 18.919], [1.068, 2.759, 18.769], [9.026, 6.248, 23.835], [6.361, 1.0, 22.737], [10.169, 0.993, 24.254], [9.024, 2.748, 23.84], [1.291, 9.658, 18.797], [2.521, 2.751, 22.246], [7.895, 2.715, 20.113], [4.473, 6.477, 16.284], [7.776, 2.748, 22.254], [3.86, 1.127, 20.277], [10.497, 2.752, 22.45], [2.373, 3.548, 15.668], [2.774, 9.841, 20.203], [10.49, 9.748, 22.437], [7.73, 7.997, 24.204], [10.65, 0.952, 18.768], [2.521, 9.745, 22.245], [2.525, 6.247, 22.246], [7.655, 9.57, 16.862], [7.982, 6.176, 20.115], [4.915, 1.002, 24.258], [10.63, 7.939, 18.931], [3.773, 6.246, 23.833], [9.085, 4.366, 19.931], [2.605, 2.794, 20.109], [2.713, 6.231, 20.108], [1.241, 0.839, 16.96], [8.956, 2.137, 18.009], [6.592, 9.668, 18.673], [1.112, 4.502, 22.731], [1.392, 4.538, 20.61], [2.477, 8.0, 24.202], [3.659, 0.768, 15.794], [9.153, 9.636, 18.291], [9.024, 9.747, 23.834], [7.727, 1.002, 24.213], [9.282, 6.339, 16.323], [10.221, 4.552, 16.607], [4.917, 4.493, 24.253], [1.11, 8.001, 22.727], [6.359, 7.999, 22.734], [4.91, 4.578, 16.775], [6.62, 0.97, 20.559], [6.629, 7.995, 20.602], [6.57, 6.272, 18.691], [3.868, 2.48, 17.997], [1.373, 7.949, 20.612], [10.06, 1.176, 11.954], [5.384, 4.562, 18.835], [2.615, 10.087, 16.786], [3.898, 9.981, 18.346], [10.648, 4.566, 18.647], [6.49, 2.843, 18.672], [9.745, 3.182, 13.655], [1.309, 6.257, 18.693], [3.042, 8.274, 12.544], [9.15, 7.996, 20.344], [4.018, 2.818, 16.095], [1.335, 0.971, 20.555], [4.024, 6.454, 18.38], [3.886, 8.105, 20.302], [0.361, 7.873, 16.781], [7.931, 2.112, 16.4], [5.354, 1.082, 18.849], [7.563, 1.766, 12.924], [5.523, 8.091, 16.816], [9.153, 0.979, 20.238], [7.064, 6.462, 13.906], [0.673, 4.239, 14.679]]}, "run_times": ["melt and quench of 2 cells with the learned potential PET-MAD, 64 runs (166 atoms): 2,055 to 4,814 s each on 4 vCPUs (AMD EPYC, Intel Xeon).", "r²SCAN relaxation, 128 runs (166 atoms): 116 to 928 s each on 16 vCPUs (AMD EPYC, Intel Xeon).", "HSE06 single point, 4 runs (166 atoms): 445 to 542 s each on 16 vCPUs (AMD EPYC)."]}